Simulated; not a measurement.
{"molecule": "Ta(NEt2)3", "what": "The cross section and rate for the ionisation of tris(diethylamido)tantalum by electrons, with its polarisability, in the gas", "formula": "C12H30N3Ta", "ligands": {"NEt2": "diethylamido"}, "about": "Each species is calculated as one molecule in vacuum, in its lowest form found. Molecules are chosen to fill series, and some have never been made.", "series": ["The ions of M(NEt2)3, in the gas", "The ions of TaX3, in the gas", "The ions of Ta(NEt2)ₙ, in the gas"], "method": {"structure": "The lowest form found of the neutral, a singlet, from starts that the learned potential OrbMol-v2 proposed. It was relaxed in ωB97X-D3(BJ), in PySCF.", "cross_section": "The binary-encounter-Bethe (BEB) model of Kim and Rudd (Phys. Rev. A 50, 3954), a formula with no fitted constant, on the binding and kinetic energies of Hartree–Fock orbitals from PySCF 2.15.1. Those are in def2-TZVP. The level with the largest share (100%) of the orbital that ωB97X-D3(BJ)'s ion lacks is moved to ωB97M-V's vertical ionisation energy, as is any that lies above that, and the others keep Hartree–Fock's energies, which are often too deep. The rates depend strongly on those levels, so they're rougher than the peak. It's the total over all the ions that a collision gives, but leaves out excitation followed by autoionisation. Orbitals of like energies are listed together. Atoms beyond Ne have that basis uncontracted, and SBKJC core potentials, after Huo and Kim (Chem. Phys. Lett. 319, 576). Ionisation from those cores is left out.", "on_G₀W₀'s_levels": "The same sum, on ωB97X-D3(BJ)'s orbitals in that basis, with their binding energies from PySCF's G₀W₀ (density-fitted, by analytic continuation), and with no level moved. Each estimates a band of the photoelectron spectrum, without spin–orbit coupling, though beyond about 20 eV a real band often breaks up into satellites. Levels that DFT puts deeper than 40 eV only keep DFT's energies, and are marked so. A level's make-up is Löwdin's, in the free atoms' orbitals.", "dipole_and_polarisability": "ωB97M-V without its VV10 term, in PySCF, with all electrons in x2c-TZVPPall and diffuse functions. The polarisability is the electronic part alone, from the dipole in small static fields."}, "checks_against_measurements": ["On 1 measured peak cross section of a transition metal's compound, BEB on Hartree–Fock's levels is off by 0.30 Å² (2.0%), but that is too few to judge. BEB on G₀W₀'s levels is off by 9.7%.", "The rates, and the cross sections away from the peak, aren't checked.", "On 23 measured first photoelectron bands of transition metals' compounds (mostly closed shells), G₀W₀ is off by a mean of 0.25 eV (2.6%) and at most 0.7 eV, which passes the limit of 5% that was set beforehand. Their deeper levels aren't checked.", "On 16 measured polarisabilities (of hydrides, halides, three metallocenes and OsO4), ωB97M-V is off by a mean of 0.31 Å³ (3.6%), which passes the limit of 6% that was set beforehand, as do its trends. It had no case like this one, so this counts as unchecked."], "vertical_ionisation_energy_eV": {"ωB97M-V": 4.91, "PBE0-D3(BJ)": 4.68, "r²SCAN-D4": 4.61, "B2GP-PLYP-D3(BJ)": 4.75}, "Hartree–Fock_orbitals_[binding_eV,kinetic_eV,electrons]": [[5.7, 28.0, 2, "moved to the ionisation energy"], [9.1, 41.6, 2], [9.6, 41.0, 4], [12.1, 41.0, 4], [12.3, 39.1, 2], [13.0, 32.7, 6], [13.4, 32.4, 6], [13.9, 29.5, 6], [14.3, 31.0, 6], [14.5, 29.3, 4], [15.4, 31.6, 4], [15.5, 30.0, 6], [16.6, 27.4, 4], [17.0, 29.6, 4], [17.4, 26.8, 6], [17.9, 26.6, 2], [21.1, 37.1, 6], [23.2, 35.2, 6], [26.0, 39.2, 6], [27.8, 36.3, 6], [32.1, 45.8, 6], [48.4, 46.0, 6], [87.1, 35.9, 2], [305.6, 435.9, 24], [422.4, 601.9, 6]], "BEB_cross_section_Å²": {"8 eV": 2.29, "10 eV": 3.61, "12 eV": 5.21, "15 eV": 8.85, "20 eV": 18.0, "30 eV": 31.7, "50 eV": 42.9, "70 eV": 45.2, "100 eV": 43.8, "200 eV": 34.6, "500 eV": 20.2, "1000 eV": 12.2}, "its_peak": {"eV": 72, "Å²": 45.2}, "BEB_rate_coefficient_for_Maxwellian_electrons_m³_per_s": {"kT = 2 eV": {"value": 5.6e-15, "with_the_methods'_highest_and_lowest_ionisation_energies": [5.6e-15, 6.9e-15]}, "kT = 3 eV": {"value": 2.1e-14, "with_the_methods'_highest_and_lowest_ionisation_energies": [2.1e-14, 2.4e-14]}, "kT = 5 eV": {"value": 8.3e-14, "with_the_methods'_highest_and_lowest_ionisation_energies": [8.3e-14, 8.9e-14]}, "kT = 10 eV": {"value": 3.4e-13, "with_the_methods'_highest_and_lowest_ionisation_energies": [3.4e-13, 3.5e-13]}}, "on_G₀W₀'s_levels": {"G₀W₀_levels_[binding_eV,kinetic_eV,electrons,make-up]": [[4.8, 27.0, 2, "65% Ta 5d, 31% Ta 6s"], [7.9, 42.8, 2, "74% N 2p"], [8.5, 41.9, 4, "60% N 2p"], [10.9, 41.2, 2, "33% C 2p, 29% N 2p"], [11.0, 42.7, 2, "35% N 2p, 30% C 2p"], [11.1, 40.3, 2, "35% C 2p, 29% N 2p"], [12.1, 33.0, 6, "52% C 2p, 40% H 1s"], [12.5, 33.3, 6, "58% C 2p, 32% H 1s"], [13.0, 30.1, 6, "55% C 2p, 38% H 1s"], [13.2, 31.9, 4, "58% C 2p, 29% H 1s"], [13.4, 31.3, 4, "61% C 2p, 29% H 1s"], [13.7, 29.0, 2, "58% C 2p, 35% H 1s"], [14.2, 31.3, 6, "62% C 2p, 23% H 1s"], [14.3, 31.6, 4, "58% C 2p, 22% H 1s"], [15.3, 27.8, 4, "60% C 2p, 24% H 1s"], [15.7, 29.3, 6, "57% C 2p, 20% H 1s"], [15.9, 27.6, 4, "56% C 2p, 22% H 1s"], [16.3, 26.9, 2, "52% C 2p, 21% H 1s"], [18.7, 37.8, 6, "31% H 1s, 29% C 2p"], [20.6, 36.2, 6, "36% C 2s, 31% H 1s"], [22.6, 40.2, 6, "42% C 2s, 27% H 1s"], [24.2, 37.3, 6, "57% C 2s, 25% H 1s"], [27.1, 46.3, 6, "38% N 2s, 31% C 2s"], [43.1, 46.7, 2, "99% Ta 5p", "DFT's"], [44.1, 45.8, 4, "96% Ta 5p", "DFT's"], [78.1, 36.4, 2, "97% Ta 5s", "DFT's"], [279.7, 435.5, 24, "99% C 1s", "DFT's"], [391.5, 601.4, 6, "100% N 1s", "DFT's"]], "BEB_cross_section_Å²": {"8 eV": 2.57, "10 eV": 4.59, "12 eV": 6.69, "15 eV": 12.1, "20 eV": 23.2, "30 eV": 38.7, "50 eV": 50.4, "70 eV": 52.3, "100 eV": 50.1, "200 eV": 39.0, "500 eV": 22.6, "1000 eV": 13.6}, "its_peak": {"eV": 68, "Å²": 52.3}, "BEB_rate_coefficient_for_Maxwellian_electrons_m³_per_s": {"kT = 2 eV": 6.9e-15, "kT = 3 eV": 2.6e-14, "kT = 5 eV": 1.1e-13, "kT = 10 eV": 4.2e-13}, "agreement": "Its first level, at 4.79 eV, is 2% below ωB97M-V's vertical ionisation energy without its spin–orbit shift. Its peak is 16% above that on Hartree–Fock's levels, and its rate at kT = 3 eV is 27% above theirs."}, "in_ωB97M-V": {"dipole_moment_D": 0.24, "mean_polarisability_Å³": 35.0}, "atoms_in_ωB97X-D3(BJ)_Å": "Ta 0.000 0.000 0.000; C -0.388 1.122 -3.698; C 0.202 0.030 -2.808; N -0.707 -0.466 -1.776; C -1.910 -1.112 -2.268; C -2.562 -1.999 -1.215; H 0.362 1.477 -4.424; H -0.713 1.974 -3.082; H -1.255 0.753 -4.268; H 0.556 -0.818 -3.430; H 1.100 0.446 -2.310; H -1.647 -1.728 -3.150; H -2.642 -0.361 -2.625; H -1.869 -2.791 -0.893; H -3.476 -2.465 -1.615; H -2.842 -1.423 -0.320; C 3.708 -1.821 0.240; C 2.929 -0.763 -0.539; N 1.947 -0.049 0.263; C 2.444 0.712 1.405; C 3.384 1.855 1.030; H 4.366 -2.390 -0.437; H 4.344 -1.373 1.019; H 3.013 -2.524 0.726; H 2.389 -1.258 -1.363; H 3.634 -0.054 -1.015; H 1.569 1.138 1.932; H 2.939 0.042 2.135; H 4.310 1.484 0.565; H 3.670 2.430 1.926; H 2.888 2.534 0.318; C -0.156 -1.206 3.263; C -1.168 -0.111 2.950; N -1.219 0.205 1.534; C -2.431 0.893 1.093; C -2.612 2.294 1.674; H -0.138 -1.416 4.344; H 0.861 -0.912 2.961; H -0.406 -2.130 2.722; H -2.174 -0.443 3.275; H -0.936 0.792 3.548; H -2.401 0.980 -0.013; H -3.317 0.268 1.328; H -2.697 2.265 2.771; H -1.750 2.924 1.409; H -3.528 2.763 1.280", "run_times": ["ωB97X-D3(BJ) relaxations of a neutral species, with its vibrations, and its single points in four functionals and with spin–orbit coupling, and its ions at that structure, its Hartree–Fock orbitals and its dipole in small fields, in PySCF (46 atoms): 6,891 s on 32 vCPUs (AMD EPYC).", "ωB97X-D3(BJ) single points of a neutral and its cation, with the neutral's Hartree–Fock orbitals and G0W0 levels, in PySCF (46 atoms): 3,257 s on 32 vCPUs (AMD EPYC)."]}